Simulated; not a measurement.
{"formula": "MnScInTe3", "space_group": "P2_1/m", "property": "band gap", "method": {"name": "HSE06, without phonons or spin–orbit coupling, but for the values that name the coupling", "program": "dft", "known_error": "In our tests on eight chalcogenides of divalent manganese, HSE06 missed the measured gap by 0.3 eV on average, and was about 1 eV too narrow in the one oxide."}, "notes": ["HSE06 can hold up moments and open a false gap in a compound that is really a metal, as many with one d electron or a mixed valence are.", "That is with the moments along c, and is only an estimate, since a magnet's band edges may be other states in the two methods.", "Coordinates of k are in the reciprocal axes of the conventional cell.", "The remaining notes are on the crystal's structure and ground state.", "r²SCAN+rVV10 can choose the wrong magnetic order, or give one to a crystal that really has none."], "caution": "The crystal's structure or ground state is in some doubt; see the notes after the results.", "values": {"band_gap_eV": 0.85, "gap_type": "indirect", "valence_top_at": "zone-boundary point k = (0.5, 0, −0.5)", "conduction_bottom_at": "zone-boundary point k = (0, 0.5, 0)", "least_direct_gap_eV": 1.17, "least_direct_gap_at": "zone-boundary point k = (0.5, 0, −0.5)", "band_gap_with_spin_orbit_eV": 0.79}, "structure": {"cell": {"a": 9.071, "b": 4.251, "c": 9.966, "beta": 106.87}, "sites": [["Mn", "2e", 0.0757, 0.25, 0.1008], ["Sc", "2e", 0.6683, 0.25, 0.639], ["In", "2e", 0.2028, 0.25, 0.7211], ["Te", "2e", 0.111, 0.25, 0.3772], ["Te", "2e", 0.5462, 0.25, 0.3377], ["Te", "2e", 0.77, 0.25, 0.9623]], "relaxed_in": "r²SCAN+rVV10", "starting_structure": "a calculated one from the Open Quantum Materials Database"}, "ground_state": {"method": "r²SCAN+rVV10", "program": "dft", "energy_above_hull_meV_per_atom": 38, "band_gap_eV": 0.43, "band_gap_with_spin_orbit_eV": 0.37, "magnetic_order": "antiferromagnetic"}, "notes_on_the_results": {"notes": ["The gap with spin–orbit coupling is HSE06's, less the 0.06 eV that the coupling takes from the gap in r²SCAN+rVV10 on this structure.", "The remaining notes are on the crystal's structure and ground state.", "The crystal's relaxation moved far from the starting structure."]}, "run_times": {"this_property": ["HSE06 single point with band energies, 2 runs (12 atoms, 30 k-points, bands at 6 k-points, spin-polarised): 40 s to 2.3 min each on 16 vCPUs.", "PBEsol+U single point, 2 runs (12 atoms, 8 k-points, spin-polarised): 17 to 21 s each on 4 vCPUs (Intel Xeon).", "PBEsol+U search for the lowest filling of the orbitals (12 atoms, 8 k-points, spin-polarised, light settings): 21 s on 4 vCPUs (Intel Xeon).", "Together these used 52 vCPU-minutes."]}}